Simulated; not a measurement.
{"series": "the step X–H + H on an anion → bare X + H₂, in a cell of charge +1 (X is the site's own atom), at the dangling bonds in a stack of nitrided SiO₂ on 4H-SiC(11-20)", "what_changes": "the site", "about": "These values are gathered from the members' own records, and the series may have further members that aren't given here. A pair of members is compared in the methods that have both. The methods disagree on it if two put it in opposite orders, each by more than any stated margin, and it's otherwise too close to tell if one is within that margin. Signs are counted likewise. A percentage is null where the mean size is within the margin. Agreement between methods doesn't show that they're right.", "quantities": [{"quantity": "the barrier from the start, in eV", "methods_and_checks": ["Plane-wave PAW DFT, with waves that fade out about a cutoff of 510 eV and end at 561, the one k-point (¼, ¼, ¼) and 0.01 eV of Gaussian smearing. A learned potential proposed each route, and r²SCAN and HSE06 each relaxed its ends and its elastic band, unless a member's note says otherwise. The other hybrids are single points on HSE06's path, and the other functionals on r²SCAN's. Each member has its own lowest route, so the partner atoms can differ, as well as what the series changes. A route has a start and an end. Each is this route's own local minimum, with the reactants or the products side by side, and their lowest form can lie well under it. A site alone was relaxed once from the clean stack's structure, with no search for lower forms. Against 10 measured activation energies of H₂'s reaction with dangling bonds and of the H's loss, with zero-point terms, HSE06 was 0.35 eV off on average (16% of their size). That missed our marks, but beat predicting no change between like cases. The others' mean misses were: HISS 0.36 eV (17%), r²SCAN 0.39 eV (18%). At the Si and Ge of a channel, its barriers counted from H₂ in the gas were on average 0.33 eV too low (21%), and its energies to free an H atom 0.48 eV too high (18%). Some of the measured barriers count from H₂ dissolved in the oxide, which could move that first error by 0.1 eV (6%) either way. Those are all in Si, SiGe, SiC or SiO₂, and no other material's, passivant's or step's energy was checked."], "members": [{"member": "a dangling bond on Si, backed by two C and one N, at H162, 0.6 Å into the 4H-SiC from interface 1, 4H-SiC(11-20) under nitrided SiO₂", "HSE06": 2.12, "HISS": 2.32, "r²SCAN": 2.0}, {"member": "a dangling bond on Si, backed by two C and one N, at H164, 0.6 Å into the 4H-SiC from interface 2, 4H-SiC(11-20) under nitrided SiO₂", "note": "In r²SCAN another route's start, with the reactants placed otherwise, lies 1.39 eV under this one's, so the barrier from there is that much higher.", "HSE06": 0.64, "HISS": 0.79, "r²SCAN": 0.5}], "agreement": {"margin": 0.05, "all methods": {"on_each_member's_sign": {"agree": 2, "disagree": 0}, "on_each_pair's_order": {"agree": 1, "disagree": 0}}, "HISS against HSE06": {"on_each_member's_sign": {"agree": 2, "disagree": 0}, "on_each_pair's_order": {"agree": 1, "disagree": 0}, "mean_difference": 0.175, "mean_absolute_difference_as_percent_of_the_mean_size": 12.7, "mean_absolute_difference_in_changes_between_members_as_percent_of_their_mean_size": 3.4}, "r²SCAN against HSE06": {"on_each_member's_sign": {"agree": 2, "disagree": 0}, "on_each_pair's_order": {"agree": 1, "disagree": 0}, "mean_difference": -0.13, "mean_absolute_difference_as_percent_of_the_mean_size": 9.4, "mean_absolute_difference_in_changes_between_members_as_percent_of_their_mean_size": 1.4}}}, {"quantity": "the reverse barrier, in eV", "methods_and_checks": ["Plane-wave PAW DFT, with waves that fade out about a cutoff of 510 eV and end at 561, the one k-point (¼, ¼, ¼) and 0.01 eV of Gaussian smearing. A learned potential proposed each route, and r²SCAN and HSE06 each relaxed its ends and its elastic band, unless a member's note says otherwise. The other hybrids are single points on HSE06's path, and the other functionals on r²SCAN's. Each member has its own lowest route, so the partner atoms can differ, as well as what the series changes. A route has a start and an end. Each is this route's own local minimum, with the reactants or the products side by side, and their lowest form can lie well under it. A site alone was relaxed once from the clean stack's structure, with no search for lower forms. Against 10 measured activation energies of H₂'s reaction with dangling bonds and of the H's loss, with zero-point terms, HSE06 was 0.35 eV off on average (16% of their size). That missed our marks, but beat predicting no change between like cases. The others' mean misses were: HISS 0.36 eV (17%), r²SCAN 0.39 eV (18%). At the Si and Ge of a channel, its barriers counted from H₂ in the gas were on average 0.33 eV too low (21%), and its energies to free an H atom 0.48 eV too high (18%). Some of the measured barriers count from H₂ dissolved in the oxide, which could move that first error by 0.1 eV (6%) either way. Those are all in Si, SiGe, SiC or SiO₂, and no other material's, passivant's or step's energy was checked."], "members": [{"member": "a dangling bond on Si, backed by two C and one N, at H162, 0.6 Å into the 4H-SiC from interface 1, 4H-SiC(11-20) under nitrided SiO₂", "HSE06": 0.39, "HISS": 0.49, "r²SCAN": 0.34}, {"member": "a dangling bond on Si, backed by two C and one N, at H164, 0.6 Å into the 4H-SiC from interface 2, 4H-SiC(11-20) under nitrided SiO₂", "note": "In r²SCAN another route's start, with the reactants placed otherwise, lies 1.39 eV under this one's, so the barrier from there is that much higher.", "HSE06": 0.36, "HISS": 0.46, "r²SCAN": 0.31}], "agreement": {"margin": 0.05, "all methods": {"on_each_member's_sign": {"agree": 2, "disagree": 0}, "on_each_pair's_order": {"agree": 0, "disagree": 0, "too_close_to_tell": 1}}, "HISS against HSE06": {"on_each_member's_sign": {"agree": 2, "disagree": 0}, "on_each_pair's_order": {"agree": 0, "disagree": 0, "too_close_to_tell": 1}, "mean_difference": 0.1, "mean_absolute_difference_as_percent_of_the_mean_size": 26.7, "mean_absolute_difference_in_changes_between_members_as_percent_of_their_mean_size": null}, "r²SCAN against HSE06": {"on_each_member's_sign": {"agree": 2, "disagree": 0}, "on_each_pair's_order": {"agree": 0, "disagree": 0, "too_close_to_tell": 1}, "mean_difference": -0.05, "mean_absolute_difference_as_percent_of_the_mean_size": 13.3, "mean_absolute_difference_in_changes_between_members_as_percent_of_their_mean_size": null}}}, {"quantity": "the reaction energy, in eV", "methods_and_checks": ["Plane-wave PAW DFT, with waves that fade out about a cutoff of 510 eV and end at 561, the one k-point (¼, ¼, ¼) and 0.01 eV of Gaussian smearing. A learned potential proposed each route, and r²SCAN and HSE06 each relaxed its ends and its elastic band, unless a member's note says otherwise. The other hybrids are single points on HSE06's path, and the other functionals on r²SCAN's. Each member has its own lowest route, so the partner atoms can differ, as well as what the series changes. A route has a start and an end. Each is this route's own local minimum, with the reactants or the products side by side, and their lowest form can lie well under it. A site alone was relaxed once from the clean stack's structure, with no search for lower forms. Against 10 measured activation energies of H₂'s reaction with dangling bonds and of the H's loss, with zero-point terms, HSE06 was 0.35 eV off on average (16% of their size). That missed our marks, but beat predicting no change between like cases. The others' mean misses were: HISS 0.36 eV (17%), r²SCAN 0.39 eV (18%). At the Si and Ge of a channel, its barriers counted from H₂ in the gas were on average 0.33 eV too low (21%), and its energies to free an H atom 0.48 eV too high (18%). Some of the measured barriers count from H₂ dissolved in the oxide, which could move that first error by 0.1 eV (6%) either way. Those are all in Si, SiGe, SiC or SiO₂, and no other material's, passivant's or step's energy was checked."], "members": [{"member": "a dangling bond on Si, backed by two C and one N, at H162, 0.6 Å into the 4H-SiC from interface 1, 4H-SiC(11-20) under nitrided SiO₂", "HSE06": 1.72, "HISS": 1.82, "r²SCAN": 1.66}, {"member": "a dangling bond on Si, backed by two C and one N, at H164, 0.6 Å into the 4H-SiC from interface 2, 4H-SiC(11-20) under nitrided SiO₂", "note": "In r²SCAN another route's start, with the reactants placed otherwise, lies 1.39 eV under this one's, so the barrier from there is that much higher.", "HSE06": 0.28, "HISS": 0.33, "r²SCAN": 0.19}], "agreement": {"margin": 0.05, "all methods": {"on_each_member's_sign": {"agree": 2, "disagree": 0}, "on_each_pair's_order": {"agree": 1, "disagree": 0}}, "HISS against HSE06": {"on_each_member's_sign": {"agree": 2, "disagree": 0}, "on_each_pair's_order": {"agree": 1, "disagree": 0}, "mean_difference": 0.075, "mean_absolute_difference_as_percent_of_the_mean_size": 7.5, "mean_absolute_difference_in_changes_between_members_as_percent_of_their_mean_size": 3.5}, "r²SCAN against HSE06": {"on_each_member's_sign": {"agree": 2, "disagree": 0}, "on_each_pair's_order": {"agree": 1, "disagree": 0}, "mean_difference": -0.075, "mean_absolute_difference_as_percent_of_the_mean_size": 7.5, "mean_absolute_difference_in_changes_between_members_as_percent_of_their_mean_size": 2.1}}}]}